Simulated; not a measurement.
{"formula": "Nb2W5", "space_group": "R-3m", "property": "orbital make-up of the electronic states", "method": {"name": "r²SCAN, with Löwdin's projections of the states", "program": "our DFT code", "known_error": "In our tests on 61 crystals, our DFT code and VASP agreed within 0.05 eV on a centre and 1 point on a share nine times in ten, but another choice of orbitals often changes a share by 10 to 60% of itself, and typically moves a centre by 0.1 eV, or by 0.3 for an early metal's d and 0.7 for a metal's p."}, "notes": ["Our DFT code projects the states on free atoms' orbitals, made orthogonal by Löwdin's method, and our own script averages over energy, so counts and shares are approximate.", "A shell's centre is the mean energy of the middle 80% of its filled states, over all its element's atoms, and its marks are the means around their 10% and 90% points. Its count includes its share of the bonds, so a formally empty shell has one too.", "Energies are from the Fermi level, and states are counted down to −17 eV. A shell may have gaps between its marks, so its centre is a mean and needn't be a level. Weight in a distant band can pull a mark far out, and the centre too.", "Densities of states are of both spins, and are converged to about 5%, except beside narrow peaks and in dips. Those at the Fermi level are averaged over about 0.1 eV, so beside a steep edge they take in its tail.", "The rest of the states lies in shells that aren't named, such as most elements' outer s, or in no orbital, as between the atoms. Most metals' empty p shells aren't projected on, so their neighbours' counts and shares take in part of that weight.", "These states are calculated without spin–orbit coupling, which would split W 5d."], "values": {"filled_shells": {"Nb 4d": {"electrons_per_atom": 4.3, "centre_eV": -2.45, "lower_mark_eV": -4.7, "upper_mark_eV": -0.8}, "W 5d": {"electrons_per_atom": 4.9, "centre_eV": -2.58, "lower_mark_eV": -4.7, "upper_mark_eV": -0.9}}, "states_at_the_fermi_level_per_eV_per_atom": 0.41, "mean_states_per_eV_per_atom_in_ranges_from_the_fermi_level": {"−1.5 to 0 eV": 0.97, "−0.3 to 0 eV": 0.4, "0 to 0.3 eV": 0.38, "0 to 1.5 eV": 0.49}, "shares_at_the_fermi_level_percent": {"W 5d": 54, "Nb 4d": 24, "the rest": 22}, "states_at_the_fermi_level_per_eV_per_atom_of_its_element": {"Nb 4d": 0.35, "W 5d": 0.31}}, "structure": {"cell": {"a": 4.524, "c": 19.447}, "sites": [["Nb", "6c", 0, 0, 0.2856], ["W", "3a", 0, 0, 0], ["W", "6c", 0, 0, 0.1417], ["W", "6c", 0, 0, 0.4309]], "relaxed_in": "r²SCAN", "starting_structure": "a calculated one from the Alexandria database"}, "ground_state": {"method": "r²SCAN", "program": "our DFT code", "energy_above_hull_meV_per_atom": 7, "magnetic_order": "none"}, "notes_on_the_results": {"notes": ["Within 1.5 eV of the Fermi level the density of states, per eV and atom and averaged over about 0.1 eV, is highest (1.58) at −1.30 eV. Within 1.5 eV of the Fermi level it is lowest (0.36) at +0.45 eV."]}, "run_times": {"this_property": ["Our DFT code, r²SCAN single point with density of states (7 atoms, 9×9×9 k-mesh, 17×17×17 k-mesh for the density of states): 13 s on 16 vCPUs (AMD EPYC)."]}}